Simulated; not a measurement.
{"formula": "CuAl0.875Ga0.125Te2", "space_group": "I-42d", "property": "random alloy", "of": {"alloy": "CuAl1-xGaxTe2", "x": 0.125}, "method": {"name": "r²SCAN+rVV10 on a special quasirandom cell of 96 atoms, at 0 K and without the entropy of mixing; the gap is HSE06's without spin–orbit coupling, self-consistent on one k-point, plus what a dense mesh adds in the end members, and with degenerate band edges averaged", "program": "The DFT code, and icet 4.0 for the arrangement", "known_error": "In our tests on 14 alloys of tetrahedral semiconductors, the gap (with spin–orbit coupling, where that was calculated) was on average 0.2 eV narrower than the measured one (mostly at low temperature); and six alloys' interaction parameters lay on average 0.03 eV from those fitted to phase diagrams, usually above."}, "notes": ["In our tests two codes' mixing energies differed by up to 1.3 meV per atom, which here would be 0.05 eV in the interaction parameter.", "The cell holds only 3 Ga atoms, so it is a rough stand-in for a random alloy.", "The distances are means over each shared site's 4 nearest atoms.", "The formation energy is relative to fcc Cu, fcc Al, α-Ga and trigonal Te."], "caution": "Some of these results are doubtful; see the notes after them.", "structure": {"cell": {"a": 6.013, "c": 11.955}, "sites": [["Cu", "4a", 0, 0, 0], [{"Al": 0.875, "Ga": 0.125}, "4b", 0, 0, 0.5], ["Te", "8d", 0.2405, 0.25, 0.125]], "relaxed_in": "r²SCAN+rVV10", "starting_structure": "one between the relaxed CuAlTe2 and CuGaTe2, both begun in the structure of CuAlTe2, which is a calculated one from the Materials Project"}, "values": {"band_gap_eV": 1.94, "band_gap_with_spin_orbit_eV": 1.79, "gap_type": null, "bowing_at_this_x_eV": null, "end_members_gaps_in_this_structure_eV": {"CuAlTe2": 2.27, "CuGaTe2": 1.39}, "mixing_energy_meV_per_atom": 0.2, "interaction_parameter_eV_per_shared_site": 0.007, "formation_energy_eV_per_atom": -0.388, "density_g_per_cm3": 5.4, "volume_Å3_per_atom": 27.01, "volume_above_vegards_law_percent": 0.0, "mean_nearest_neighbour_distances_Å": {"Al–Te": 2.63, "Ga–Te": 2.64}}, "ground_state": {"method": "r²SCAN+rVV10", "program": "dft", "energy_above_hull_meV_per_atom": 0}, "notes_on_the_results": {"notes": ["The conduction bottom has only 44% of its weight at Γ, unlike an end member's, so the gap counts as neither direct nor indirect. It may be narrower in a larger cell.", "The gap with spin–orbit coupling is HSE06's, less the 0.15 eV that the coupling takes from r²SCAN+rVV10's gap in this cell.", "The bowing has no value, since a band edge is unlike the end members'. Taken as they stand, the gaps would give 2.01 eV.", "The structure is the supercell's average, in CuAlTe2's symmetry, and the atoms lie up to 0.01 Å from its sites. A learned potential took the relaxation's first steps, and DFT finished it."]}, "run_times": {"this_property": ["r²SCAN+rVV10 single point, 4 runs (8 atoms): from 4 s (32 k-points) to 13 s (96 k-points) on 4 vCPUs (AMD EPYC), summing to 31 s.", "r²SCAN+rVV10 relaxation (8 atoms, 75 k-points, 5 steps): 21 s on 4 vCPUs (AMD EPYC).", "r²SCAN+rVV10 single point with band energies, 3 runs (8 atoms): from 8 s (75 k-points, bands at 30 k-points) to 10 s (75 k-points, bands at 49 k-points) on 4 vCPUs (AMD EPYC), summing to 26 s.", "r²SCAN+rVV10+SOC single point with band energies, 2 runs (8 atoms): 22 s (12 k-points, bands at 3 k-points) and 31 s (32 k-points, bands at 9 k-points) on 4 vCPUs (AMD EPYC).", "r²SCAN+rVV10+SOC single point with band energies (8 atoms, 32 k-points, with a search for the band edges over many further k-points): 13 s on 16 vCPUs (AMD EPYC).", "The learned potential PET-MAD, first guess at the structure, which DFT may not use (8 atoms): 11 s on 4 vCPUs (AMD EPYC).", "r²SCAN+rVV10 single point, 4 runs (8 atoms): from 11 s (96 k-points) to 17 s (256 k-points) on 4 vCPUs (AMD EPYC), summing to 59 s.", "r²SCAN+rVV10 relaxation (8 atoms, 5×5×5 k-mesh, 5 steps): 19 s on 4 vCPUs (AMD EPYC).", "r²SCAN+rVV10 relaxation (96 atoms, 2×2×2 k-mesh, 4 steps): 2.4 min on 16 vCPUs (AMD EPYC).", "r²SCAN+rVV10 single point with band energies, 3 runs (8 atoms): from 7 s (12 k-points, bands at 3 k-points) to 28 s (147 k-points, bands at 70 k-points) on 4 vCPUs (AMD EPYC), summing to 47 s.", "r²SCAN+rVV10 single point with band energies (96 atoms, 1 k-point, bands at 7 k-points): 90 s on 16 vCPUs (AMD EPYC).", "The learned potential PET-MAD, relaxations of the shaken end members, with the choice of their supercell (96 atoms): 57 s on 4 vCPUs (AMD EPYC).", "HSE06 single point with band energies, 2 runs (8 atoms, bands at 3 k-points): 37 s (12 k-points) and 43 s (75 k-points) on 16 vCPUs (AMD EPYC).", "HSE06 single point with band energies, 2 runs (8 atoms, bands at 3 k-points): 21 s (12 k-points) and 32 s (75 k-points) on 16 vCPUs (AMD EPYC).", "icet and the learned potential PET-MAD, search for a special quasirandom structure, and its relaxation to start DFT from (96 atoms): 41 s on 4 vCPUs (AMD EPYC).", "r²SCAN+rVV10+SOC single point with band energies (8 atoms, 12 k-points, bands at 3 k-points): 29 s on 4 vCPUs (AMD EPYC).", "r²SCAN+rVV10+SOC single point with band energies (96 atoms, 1 k-point, bands at 1 k-point): 1.7 min on 16 vCPUs (AMD EPYC).", "HSE06 single point with unfolded bands (96 atoms, 1 k-point, bands at 3 k-points): 53 min on 32 vCPUs (AMD EPYC).", "Together these used 31 vCPU-hours.", "Of these, the runs added for a random alloy's supercell (methods run: r²SCAN+rVV10, a learned potential, HSE06, r²SCAN+rVV10+SOC) used 31 vCPU-hours.", "A calculation may also rest on runs that weren't added for it.", "Its runs, timed or not, include those on its pure end members."]}}